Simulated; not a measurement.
{"formula": "Mn2VAl", "space_group": "P4/mmm", "property": "optical response and colour of a metal", "method": {"name": "r²SCAN", "program": "dft", "known_error": "In our tests on 21 metals, its reflectance near 633 nm missed the measured one by 4 percentage points in the median, but by 19 to 28 in copper, TiN and AuAl₂, and in an earlier test by 38 in VN."}, "notes": ["The spectrum is that of independent particles, without local fields or spin–orbit coupling. The free electrons' damping isn't calculated, but taken as 0.1 eV. The transitions between bands are smeared by 0.1 eV, and their lifetimes, which would smooth peaks and dips, are left out.", "A reflectance is a flat surface's at normal incidence, and the colour is that of its mirror reflection in daylight. They and ε are means over polarisations. The film is free-standing and has that mean ε, and the sunlight is AM1.5G. The sphere is far smaller than the wavelength, and a value for a range is a mean over photon energy. The dip is the lowest clear local minimum from 390 to 750 nm, and its place is only rough.", "These are the figures of the magnetic order that is given, and can change much with that order. The plasma energy and colour can be far off if the moments are false.", "The lowest plasmon is taken as the first energy at which ε₁ rises through zero with an ε₂ under 2, or under 5 if that zero is sharp. The strongest peak of energy loss can lie far higher. Over 8 eV ε₁ often grazes zero, so the plasmon can be many eV wide, and another zero could have counted. Its energy hasn't been tested against measurement.", "The remaining notes are on the crystal's structure and ground state.", "r²SCAN can give a metal moments that are too large, or that the real one lacks, and can choose the wrong order.", "r²SCAN's large moments on Mn made several metals' volumes over 5% too large in our tests."], "structure": {"cell": {"a": 4.256, "c": 3.073}, "sites": [["Mn", "2e", 0, 0.5, 0.5], ["V", "1a", 0, 0, 0], ["Al", "1c", 0.5, 0.5, 0]], "relaxed_in": "r²SCAN", "starting_structure": "a calculated one from the Open Quantum Materials Database"}, "values": {"unscreened_plasma_energy_of_free_electrons_eV": 3.95, "least_unscreened_plasma_energy_over_polarisations_eV": 3.75, "polarisation_of_plasmon_and_onset": "along c", "lowest_plasmon_eV": 17.23, "interband_onset_eV": null, "reflectance_percent": {"450 nm": 51, "550 nm": 49, "633 nm": 50, "650 nm": 51}, "permittivity_at_633_nm": {"ε1": 4.9, "ε2": 20}, "dip_in_reflectance": {"wavelength_nm": 570, "reflectance_percent": 49}, "interband_ε2": {"0.5 eV": 21, "0.75 eV": 30, "1 eV": 23, "1.25 eV": 22, "1.5 eV": 23, "2 eV": 19, "3 eV": 19, "5 eV": 9.0}, "colour_CIELAB": {"L*": 76, "a*": 1, "b*": -2, "C*": 2}, "sunlight_absorbed_by_an_opaque_piece_percent": 47, "daylight_through_a_10_nm_film_percent": 23, "width_of_hyperbolic_range_eV": 0.0, "absorption_of_a_small_sphere_in_water_um2_per_um3": {"400 to 700 nm": 12, "700 to 1350 nm": 5.0}, "mean_interband_ε2_from_800_to_2500_nm": 24}, "ground_state": {"method": "r²SCAN", "program": "dft", "energy_above_hull_meV_per_atom": 22, "magnetic_order": "ferrimagnetic"}, "notes_on_the_results": {"notes": ["The free electrons' plasma energy is 3.95 eV (3.7 across c and 4.3 along c). The plasmon is given for light polarised along c, where the crystal conducts best. That polarisation's ε₁ first rises through zero at 1.06 eV, but with an ε₂ of 23 that is too damped to count as a plasmon. The lowest zero that is sharp, or has little loss, is the plasmon at 17.23 eV.", "Up to 8 eV, the mean ε₂ of the transitions between bands has local peaks of 30 at 0.8 eV and 6.4 at 6.9 eV. For light polarised along c, the ε₂ of the transitions between bands is already over 1 at 0.3 eV, the lowest energy that is looked at, so no onset is given. A clear window, in which it stays under 1 just above the plasmon, is looked for only where the plasmon lies under 5 eV.", "The absorption of a small sphere of it in water has no strong, clear peak between 0.5 and 5 eV, but rises to 59 μm² per μm³ by 5 eV. The sphere's plasmon needs ε₁ near −3.5 and a small ε₂.", "From 6.29 eV to 6.79 eV, ε₁ is negative for one polarisation and positive for another, and that is the widest of several such stretches. But to count as hyperbolic it has to be larger in size than ε₂ in both, and no such range is 0.05 eV wide. Within that stretch it comes nearest at 6.47 eV, where ε is −0.88 + 4.7i across c and 0.94 + 5.2i along c.", "The remaining notes are on the crystal's structure and ground state.", "The crystal lies 22 meV per atom above another structure of this formula, one from the Materials Project in space group Fm-3m."]}, "run_times": {"this_property": ["r²SCAN single point with independent-particle optics (4 atoms, 3,630 k-points, 1,815-point k-mesh for the optics, 60 bands, k·p interpolation between the k-points, spin-polarised): 79 s on 4 vCPUs (AMD EPYC)."]}}